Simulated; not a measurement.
{"formula": "MgAu2In", "space_group": "Pmmn", "property": "orbital make-up of the electronic states", "method": {"name": "r²SCAN, with Löwdin's projections of the states", "program": "our DFT code", "known_error": "In our tests on 61 crystals, our DFT code and VASP agreed within 0.05 eV on a centre and 1 point on a share nine times in ten, but another choice of orbitals often changes a share by 10 to 60% of itself, and typically moves a centre by 0.1 eV, or by 0.3 for an early metal's d and 0.7 for a metal's p."}, "notes": ["Our DFT code projects the states on free atoms' orbitals, made orthogonal by Löwdin's method, and our own script averages over energy, so counts and shares are approximate.", "A shell's centre is the mean energy of the middle 80% of its filled states, over all its element's atoms, and its marks are the means around their 10% and 90% points. Its count includes its share of the bonds, so a formally empty shell has one too.", "Energies are from the Fermi level, and states are counted down to −12 eV, or −17 for In 5s and In 5p. A shell may have gaps between its marks, so its centre is a mean and needn't be a level. Weight in a distant band can pull a mark far out, and the centre too.", "Densities of states are of both spins, and are converged to about 5%, except beside narrow peaks and in dips. Those at the Fermi level are averaged over about 0.1 eV, so beside a steep edge they take in its tail.", "The rest of the states lies in shells that aren't named, such as most elements' outer s, or in no orbital, as between the atoms. Most metals' empty p shells aren't projected on, so their neighbours' counts and shares take in part of that weight.", "These states are calculated without spin–orbit coupling, which would split Au 5d and In 5p."], "caution": "The crystal's structure or ground state is in some doubt; see the notes after the results.", "structure": {"origin_choice": 2, "cell": {"a": 4.753, "b": 6.281, "c": 4.985}, "sites": [["Mg", "2a", 0.25, 0.25, 0.2157], ["Au", "4e", 0.25, -0.0004, 0.6982], ["In", "2b", 0.25, 0.75, 0.1997]], "relaxed_in": "r²SCAN", "starting_structure": "a calculated one from the Alexandria database"}, "values": {"filled_shells": {"Au 5d": {"electrons_per_atom": 9.7, "centre_eV": -5.07, "lower_mark_eV": -6.2, "upper_mark_eV": -3.8}, "In 5s": {"electrons_per_atom": 1.4, "centre_eV": -6.17, "lower_mark_eV": -9.0, "upper_mark_eV": -1.2}, "In 5p": {"electrons_per_atom": 2.9, "centre_eV": -3.73, "lower_mark_eV": -7.2, "upper_mark_eV": -0.6}}, "states_at_the_fermi_level_per_eV_per_atom": 0.27, "mean_states_per_eV_per_atom_in_ranges_from_the_fermi_level": {"−1.5 to 0 eV": 0.29, "−0.3 to 0 eV": 0.27, "0 to 0.3 eV": 0.25, "0 to 1.5 eV": 0.25}, "shares_at_the_fermi_level_percent": {"In 5p": 40, "Au 5d": 12, "In 5s": 9, "the rest": 38}, "states_at_the_fermi_level_per_eV_per_atom_of_its_element": {"Au 5d": 0.066, "In 5s": 0.096, "In 5p": 0.44}}, "ground_state": {"method": "r²SCAN", "program": "our DFT code", "energy_above_hull_meV_per_atom": 39, "magnetic_order": "none"}, "notes_on_the_results": {"notes": ["Within 1.5 eV of the Fermi level the density of states, per eV and atom and averaged over about 0.1 eV, is highest (0.31) at −0.95 eV. Within 1.5 eV of the Fermi level it is lowest (0.23) at +1.05 eV.", "The remaining notes are on the crystal's structure and ground state.", "Another structure of this formula, one built by analogy with a form of MgAu₂Ga, in space group P6_3/mmc, lies 9 meV per atom below the crystal."]}, "run_times": {"this_property": ["Our DFT code, r²SCAN single point with density of states (8 atoms, 336 k-points, 2,002-point k-mesh for the density of states): 40 s on 16 vCPUs (Intel Xeon)."]}}